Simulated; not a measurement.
{"formula": "Rb2Sb4S7", "space_group": "P2_1/c", "property": "orbital make-up of the electronic states", "method": {"name": "r²SCAN+rVV10, with Löwdin's projections of the states", "program": "our DFT code", "known_error": "In our tests on 61 crystals, our DFT code and VASP agreed within 0.05 eV on a centre and 1 point on a share nine times in ten, but another choice of orbitals often changes a share by 10 to 60% of itself, and typically moves a centre by 0.1 eV, or by 0.3 for an early metal's d and 0.7 for a metal's p."}, "notes": ["Our DFT code projects the states on free atoms' orbitals, made orthogonal by Löwdin's method, and our own script averages over energy, so counts and shares are approximate.", "A shell's centre is the mean energy of the middle 80% of its filled states, over all its element's atoms, and its marks are the means around their 10% and 90% points. Its count includes its share of the bonds, so a formally empty shell has one too.", "Energies are from the valence-band top, and states are counted down to −17 eV. A shell may have gaps between its marks, so its centre is a mean and needn't be a level. Weight in a distant band can pull a mark far out, and the centre too.", "The shares of the highest filled and the lowest empty state are means over any states that are degenerate with them. Those within 0.3 eV can differ, since a flatter band nearby can outweigh that state.", "The rest of the states lies in shells that aren't named, such as most elements' outer s, or in no orbital, as between the atoms. Most metals' empty p shells aren't projected on, so their neighbours' counts and shares take in part of that weight.", "These states are calculated without spin–orbit coupling, which would split Rb 4p and Sb 5p.", "The remaining notes are on the crystal's structure and ground state.", "A real form can lie above another if it is made at high pressure or temperature. DFT can also misrank two forms, as r²SCAN puts rutile above anatase, and hcp Co above bcc.", "The gap in r²SCAN+rVV10 is typically 20 to 30% too narrow, by our tests."], "caution": "The crystal's structure or ground state is in some doubt; see the notes after the results.", "values": {"filled_shells": {"Rb 4p": {"electrons_per_atom": 6.0, "centre_eV": -10.31, "lower_mark_eV": -10.4, "upper_mark_eV": -10.2}, "Sb 5s": {"electrons_per_atom": 1.8, "centre_eV": -8.29, "lower_mark_eV": -13.8, "upper_mark_eV": -1.6}, "Sb 5p": {"electrons_per_atom": 2.5, "centre_eV": null, "lower_mark_eV": null, "upper_mark_eV": -1.2}, "S 3p": {"electrons_per_atom": 4.7, "centre_eV": -2.2, "lower_mark_eV": -5.5, "upper_mark_eV": -0.6}}, "shares_within_0.3_eV_of_the_valence_band_top_percent": {"S 3p": 72, "Sb 5p": 13, "Sb 5s": 12, "the rest": 3}, "shares_within_0.3_eV_of_the_conduction_band_bottom_percent": {"Sb 5p": 57, "S 3p": 26, "Sb 5s": 5, "the rest": 12}, "shares_of_the_highest_filled_state_percent": {"S 3p": 72, "Sb 5p": 15, "Sb 5s": 9, "the rest": 3}, "shares_of_the_lowest_empty_state_percent": {"Sb 5p": 59, "S 3p": 23, "Sb 5s": 5, "the rest": 13}}, "structure": {"cell": {"a": 7.079, "b": 12.321, "c": 10.706, "beta": 128.38}, "sites": [["Rb", "4e", 0.1465, 0.0637, 0.3509], ["Sb", "4e", 0.3296, 0.1549, 0.0511], ["Sb", "4e", 0.4063, 0.6362, 0.6522], ["S", "2a", 0, 0, 0], ["S", "4e", 0.1723, 0.2284, 0.6494], ["S", "4e", 0.3188, 0.7003, 0.8261], ["S", "4e", 0.382, 0.5375, 0.2168]], "relaxed_in": "r²SCAN+rVV10", "starting_structure": "a measured one from the Crystallography Open Database"}, "ground_state": {"method": "r²SCAN+rVV10", "program": "our DFT code", "energy_above_hull_meV_per_atom": 6, "magnetic_order": "none"}, "notes_on_the_results": {"notes": ["Part of Sb 5p lies far down, among the s bands, which pull its lower mark down to −12.1 eV, and can pull its centre too, which comes out at −4.15 eV, so neither is given as a value.", "The highest energy at which Rb 4p holds most of the states is −10.14 eV, and the next band begins 0.50 eV above that.", "The remaining notes are on the crystal's structure and ground state.", "The crystal lies 6 meV per atom above another structure of this formula, one built by analogy with a form of K₂Sb₄S₇, in space group C2/c."]}, "run_times": {"this_property": ["Our DFT code, r²SCAN+rVV10 single point with density of states (26 atoms, 36 k-points, 280-point k-mesh for the density of states): 1.8 min on 16 vCPUs (AMD EPYC)."]}}